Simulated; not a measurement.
{"formula": "Ba3Ga2SnGe", "space_group": "Imm2", "property": "electric field gradients and quadrupole couplings", "method": {"name": "r²SCAN", "program": "dft", "known_error": "In our tests on 74 crystals, 83 quadrupole couplings of various elements lay typically 10% from the measured ones, and within 25% four times in five, though small ones can be far off."}, "notes": ["The gradients are for atoms at rest. Vzz is the tensor's principal value of largest size. A coupling is the size of eQVzz/h, for the isotope's tabulated quadrupole moment Q (Stone, IAEA, INDC(NDS)-0833, 2021). A site's number counts its element's sites in the structure's order.", "Spin–orbit coupling is left out, which can move the gradients at and beside Sn. In our tests it moved some heavy elements' by next to nothing, and Bi's in Bi₂Se₃ by over half.", "At Ba1, Ba2, Ba3, Sn and Ge, a coarser mesh of k-points may change the gradient by up to a quarter, or by 0.04 × 10²¹ V/m² where it is small."], "caution": "Some of these results are doubtful; see the notes after them.", "structure": {"cell": {"a": 4.464, "b": 5.16, "c": 20.165}, "sites": [["Ba", "2a", 0, 0, 0], ["Ba", "2a", 0, 0, 0.3633], ["Ba", "2b", 0, 0.5, 0.6758], ["Ga", "2b", 0, 0.5, 0.1144], ["Ga", "2b", 0, 0.5, 0.236], ["Sn", "2a", 0, 0, 0.8127], ["Ge", "2a", 0, 0, 0.5446]], "relaxed_in": "r²SCAN", "starting_structure": "a calculated one from the Open Quantum Materials Database"}, "values": {"sites": {"Ba1": {"Vzz_1e21_V_per_m2": 2.35, "asymmetry": 0.38, "isotope": "137Ba", "quadrupole_coupling_size_MHz": 13.4, "highest_NQR_line_MHz": 6.86}, "Ba2": {"Vzz_1e21_V_per_m2": 1.48, "asymmetry": 0.44, "isotope": "137Ba", "quadrupole_coupling_size_MHz": 8.45, "highest_NQR_line_MHz": 4.36}, "Ba3": {"Vzz_1e21_V_per_m2": 4.26, "asymmetry": 0.06, "isotope": "137Ba", "quadrupole_coupling_size_MHz": 24.3, "highest_NQR_line_MHz": 12.2}, "Ga1": {"Vzz_1e21_V_per_m2": -2.82, "asymmetry": 0.37, "Vzz_axis": "along c (towards a neighbouring Ga)", "isotope": "69Ga", "quadrupole_coupling_size_MHz": 11.7, "highest_NQR_line_MHz": 5.96}, "Ga2": {"Vzz_1e21_V_per_m2": -3.34, "asymmetry": 0.47, "Vzz_axis": "along c (towards a neighbouring Ga)", "isotope": "69Ga", "quadrupole_coupling_size_MHz": 13.8, "highest_NQR_line_MHz": 7.16}, "Sn": {"Vzz_1e21_V_per_m2": -9.32, "asymmetry": 0.77}, "Ge": {"Vzz_1e21_V_per_m2": 7.16, "asymmetry": 0.93, "isotope": "73Ge", "quadrupole_coupling_size_MHz": 33.9, "highest_NQR_line_MHz": 5.23}}}, "ground_state": {"method": "r²SCAN", "program": "dft", "energy_above_hull_meV_per_atom": 9, "magnetic_order": "none"}, "notes_on_the_results": {"notes": ["By Löwdin's projections, Ga1's p orbital along the axis of Vzz holds 0.74 electrons, and the two across it 0.73 each on average; Ga2's p orbital along the axis of Vzz holds 0.76 electrons, and the two across it 0.74 each on average. These counts move charge from anions to cations, so they compare only between sites with like neighbours, and to about 0.03 electron. In our tests an imbalance of under 0.2 electron followed the gradient poorly.", "Where the asymmetry is near 1, Vzz's sign and axis say little."]}, "run_times": {"this_property": ["r²SCAN single point with electric field gradients, 2 runs (7 atoms): 16 s (784 k-points) and 42 s (1,728 k-points) on 16 vCPUs (AMD EPYC).", "r²SCAN single point (7 atoms, 384 k-points): 48 s on 4 vCPUs (AMD EPYC).", "Together these used 19 vCPU-minutes."]}}